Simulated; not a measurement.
{"formula": "AcMnAsO6", "space_group": "P312", "property": "magnetocrystalline anisotropy and orbital moments", "method": {"name": "r²SCAN with spin–orbit coupling, in the projected form, by second variation", "program": "dft", "known_error": "On insulators with first-row d³ or high-spin d⁵ ions in our tests, it missed the measured anisotropy by up to 0.35 meV per magnetic atom. On eight of those in the DFT code, second variation missed by up to 0.13 meV, which was half of that crystal's measured value, and gave the wrong sign for one with a tiny anisotropy. r²SCAN has no unique form for spins that can tilt. On 60 random magnets with small cells, in the DFT code but with older PAW data and coarser k-meshes, the spin–orbit part in its multicollinear form, which we trust less, differed from the projected form's by a median of 21%, and had the other sign for 6. In the projected form, second variation came within 10% of self-consistent runs for 56 of the 58 of those that had both."}, "notes": ["These values belong to the calculated collinear order, which may well not be the real one, and another order would have others.", "Spin–orbit coupling is added to the collinear state by second variation. In r²SCAN the spin moments within atomic spheres are Mn ±2.50 μB. This calculation leaves out the U, so its moments and gap differ from the ground state's. Without spin–orbit coupling, and on a rough k-mesh, the gap is about 2.8 eV.", "With so heavy an element, second variation can be a third off a self-consistent result.", "The anisotropy is for 0 K, and includes the dipolar energy. We haven't tested the orbital moments against measurements.", "The remaining notes are on the crystal's structure and ground state.", "In our tests on oxides, the gap in r²SCAN with a U missed measured ones by 0.5 eV on average, and was about as often too wide as too narrow.", "r²SCAN+U can choose the wrong magnetic order, or give one to a crystal that really has none."], "structure": {"cell": {"a": 4.971, "c": 5.39}, "sites": [["Mn", "1a", 0, 0, 0], ["Ac", "1d", "1/3", "2/3", 0.5], ["As", "1e", "2/3", "1/3", 0], ["O", "6l", 0.343, 0.0553, 0.8057]], "relaxed_in": "r²SCAN+U (U = 1.7 eV on Mn)", "starting_structure": "a calculated one from the Alexandria database"}, "values": {"anisotropy_constant_MJ_per_m3": 0.026, "anisotropy_energy_meV_per_magnetic_atom": 0.019, "easy_axis": "[1 0 −0.09]", "hard_axis": "[120]", "direction_is_clear_of_the_known_error": false, "orbital_moments_μB": {"spins along [1 0 −0.09]": {"Mn": -0.017}, "spins along [0.11 0 1]": {"Mn": -0.016}}}, "ground_state": {"method": "r²SCAN+U", "program": "dft", "energy_above_hull_meV_per_atom": 41, "magnetic_order": "antiferromagnetic"}, "notes_on_the_results": {"notes": ["In the calculated order, spins are opposed in 2/3 of the Mn–Mn pairs at 4.97 Å and in none at 5.39 Å. The real crystal's pattern can be another.", "The easiest direction comes out as [1 0 −0.09]. Spins along [0.11 0 1] cost 0.0186 meV per magnetic atom more, and along [120], the hardest, 0.0297. The barrier between the first two is K = 0.0258 MJ/m³. K is less than semilocal functionals usually miss by in an insulator, so which direction is easier isn't settled. The order has less symmetry than the crystal, and this is for the domain whose spins are reversed by the shortest step along [110] and kept by that along a.", "In meV per magnetic atom, the energy along [0.11 0 1] less that along [1 0 −0.09] is made of +0.0181 from spin–orbit coupling in second variation and +0.0004 from the dipolar fields between the atoms (without a sample's shape). Half the change in each element's spin–orbit energy is Mn +0.0040, Ac +0.0261, As −0.0042, O −0.0058. That splits what two elements cause together equally between them, and would add up to the first part if second order were exact.", "Orbital moments are means over a site's atoms, projected on orthogonalised (Löwdin) atomic orbitals, in second variation, and positive where parallel to the atom's spin.", "The dipolar part is summed over the spin density of the run without spin–orbit coupling. It leaves out each atom's field on itself, taking an atom to be all the points that lie nearest to it. With touching spheres as the atoms, it would be −0.0025 meV per magnetic atom, in place of +0.0004.", "In its projected form, r²SCAN sees the spin density only along the direction that is being tested, so a tilt of the spins away from that direction has no exchange field.", "The finest k-mesh has 320 points, with a smearing of 0.05 eV. The directions are compared by their free energies at that smearing. The PAW data and the cutoff, of 594 eV, are the defaults of the DFT code."]}, "run_times": {"this_property": ["r²SCAN single point (18 atoms, 40 k-points, spin-polarised): 22 s on 4 vCPUs (Intel Xeon).", "NumPy and SciPy, dipolar sum over the spin density: 10 s on 4 vCPUs (Intel Xeon).", "r²SCAN single point with force-theorem magnetic anisotropy, continued from the converged state, 2 runs (18 atoms, 40 k-points, spin-polarised): 93 s and 5.2 min (320-point k-mesh for the non-self-consistent bands) on 4 vCPUs (Intel Xeon).", "Together these used 29 vCPU-minutes."]}}